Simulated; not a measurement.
{"formula": "Sb2Se3", "space_group": "Pnma", "property": "point defect", "of": {"defect": "Se vacancy", "site": ["Se", "4c", 0.2403, 0.25, 0.2336]}, "method": {"name": "HSE06 supercell at one k-point, with the atoms held where r²SCAN+rVV10 left them after a search in PBEsol, and corrected for its size", "program": "VASP 6.6.1, with our DFT code for the band gap and the permittivities, our DFT code for the step to the valence-band top, and pydefect 0.10.1 for the correction", "known_error": "Seven anion vacancies' levels were 0.5 eV from measured ones on average. Any check of this hybrid's levels against measurement, here or in the notes, used r²SCAN's step from the supercell's highest filled level to the valence-band top. None was repeated with the hybrid's own step, which is used here. That step is calculated in our DFT code, and is taken to be the same in VASP."}, "notes": ["Charges from +2 to 0 were calculated, in a supercell of 60 atoms whose images lie 11.5 Å apart. There, at one mean-value k-point, away from Γ, VASP relaxed nine defect structures with PBEsol, and then, with r²SCAN+rVV10, the best at each charge that the defect held. A relaxation stops, often at its first step in the second functional, once it is predicted to gain under 4 meV more in the first or 8 meV in the second, and that gain is counted. One that runs out of steps may have up to 50 meV left. The size correction (after Kumagai and Oba) uses a static permittivity of 11.5 to 16.3 by axis. Of three sites it is on the one that is lowest at a charge of +2, by 0.70 and 0.71 eV in PBEsol. Its other charges were started only there, and on another site its levels may differ.", "Only the nearest neighbours are listed, so longer bonds may be left out.", "The remaining notes are on the crystal's structure and ground state.", "A crystal with this formula and space group has been made, but this one began from another, predicted structure, and needn't have the same arrangement of atoms.", "Without spin–orbit coupling, a narrow gap in r²SCAN+rVV10 of a compound of Sb, Te, Hg or Tl can be too wide as well as too narrow."], "caution": "Some of these results are doubtful; see the notes after them.", "structure": {"cell": {"a": 12.557, "b": 3.818, "c": 12.446}, "sites": [["Sb", "4c", 0.0339, 0.25, 0.2383], ["Sb", "4c", 0.2453, 0.25, 0.442], ["Se", "4c", 0.1109, 0.25, 0.961], ["Se", "4c", 0.2403, 0.25, 0.2336], ["Se", "4c", 0.485, 0.25, 0.8837]], "relaxed_in": "r²SCAN+rVV10", "starting_structure": "a calculated one from the Alexandria database"}, "values": {"host_band_gap_eV": 0.89, "stable_charges": [0], "further_charges_may_be_stable": true, "transition_levels": []}, "ground_state": {"method": "r²SCAN+rVV10", "program": "our DFT code", "energy_above_hull_meV_per_atom": 67, "magnetic_order": "none"}, "notes_on_the_results": {"notes": ["The perfect crystal gains by a distortion that a defect or a carrier set off in another calculation, so it is probably unstable at 0 K, and these numbers are for the undistorted form.", "From another starting structure this defect rearranged the whole cell, so a lower form exists, its energies are upper limits, and its levels may be wrong.", "VASP then ran HSE06 on three of the defect's structures and on the perfect cell, with the atoms held. Those are the states that were stable in r²SCAN or might become so, and the hybrid hasn't tested any other charge. The valence-band top is the perfect cell's highest level, moved by HSE06's own step from its k-point to the true top, and the gap of 0.9 eV is HSE06's by our DFT code. These values leave out spin–orbit coupling, which narrows the ground state's gap by 0.07 eV. The step from the perfect cell's highest filled level to the valence-band top is 0.24 eV, by two HSE06 runs in our DFT code on r²SCAN+rVV10's structures: the perfect supercell at its one k-point, and the crystal's own cell on a k-mesh. Having only one k-point shifts that level, usually downwards through the exact exchange, and counting the step from it cancels that error.", "The defect is neutral at every Fermi level, with no level found in the gap. No positive state was found to be stable in the gap (though the crossing (+2/0) lies only 0.04 eV inside the valence band). No negative state was found to be stable in the gap.", "Counting from the valence-band top, the study from r²SCAN+rVV10's energies, in the same gap, has no level in the gap.", "At a charge of 0, one Sb atom nearby moves 1.3 Å towards the site, and then has 2 Se at 2.62 Å and 1 Sb at 2.95 Å.", "No run was made at a negative charge, since the search stops where PBEsol shows no level of the defect's own for more electrons, so such a state isn't ruled out.", "The remark that a lower form exists rests on a run at a charge of −2, beyond the charges that were calculated here. So a further charge may be stable, but that doesn't show a lower form at any of these.", "The remaining notes are on the crystal's structure and ground state.", "The crystal lies 67 meV per atom above another structure of this formula, a measured one (COD 1537807) in space group Pnma too but with its atoms arranged differently."]}, "run_times": {"this_property": ["Our DFT code, r²SCAN single point (20 atoms, 20 k-points): 20 s on 4 vCPUs (AMD EPYC).", "Our DFT code, r²SCAN single point (20 atoms, 90 k-points): 13 s on 16 vCPUs (AMD EPYC).", "Our DFT code, r²SCAN single point with band energies (20 atoms, 40 k-points, bands at 74 k-points): 32 s on 16 vCPUs (AMD EPYC).", "Our DFT code, r²SCAN single point with band energies, 2 runs (20 atoms, bands at 4 k-points): 17 s (32 k-points) and 30 s (40 k-points) on 4 vCPUs (AMD EPYC).", "Our DFT code, HSE06 single point with band energies (20 atoms, 32 k-points, bands at 1 k-point): 3.0 min on 32 vCPUs (AMD EPYC).", "Our DFT code, r²SCAN DFPT Γ-point phonons, permittivity and Born charges with their ground state (20 atoms, 90 k-points, further k-points of its own for the field's response): 4.6 min on 16 vCPUs (Intel Xeon).", "pydefect, finite-size charge corrections, 10 runs: 2 to 3 s each on 4 vCPUs, summing to 21 s.", "Our DFT code, HSE06 single point of the perfect supercell for the step to the valence-band top (60 atoms, 1 k-point): 74 s on 16 vCPUs (Intel Xeon).", "Our DFT code, HSE06 single point with band edges for the step to the valence-band top (20 atoms, 28 k-points): 2.1 min on 16 vCPUs (Intel Xeon).", "Its runs, timed or not, include those on the perfect crystal, and the semilocal search for the defect's structures."]}}